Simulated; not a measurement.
{"material": "amorphous Ti₇₃Ta₁₄Zn₁₃ oxide", "nominal_atomic_percent": {"O": 65.99, "Ta": 4.76, "Ti": 24.83, "Zn": 4.42}, "how_its_cells_were_made": "The learned potential PET-MAD-S 1.6 cooled 6 melts of about 99 atoms (starting temperature 2900 to 3400 K) at 63 to 76 K/ps, with its pressure corrected to DFT's, to 45% of their starting temperature, and then to 300 K in a few ps. VASP, in r²SCAN+rVV10 without spin, then relaxed each glass's atoms and volume at 0 K. Springs kept the hot anions from pairing. So fast a quench leaves more disorder than a real glass has, and the composition may really crystallise or unmix.", "cell": "Number 1 of 6. One cell's values scatter about the glass's.", "atoms_in_the_cell": {"O": 65, "Ta": 4, "Ti": 25, "Zn": 5}, "structure": {"method": "A learned potential's quench, last relaxed in r²SCAN+rVV10 by our DFT code.", "cubic_cell_side_angstrom": 10.541, "positions_angstrom": {"O": [[9.7, 8.39, 4.13], [6.51, 7.03, 3.23], [2.87, 9.1, 0.22], [4.92, 4.98, 9.8], [7.61, 3.84, 9.86], [1.98, 9.49, 8.16], [0.87, 0.07, 10.46], [1.59, 6.76, 2.95], [1.68, 3.64, 9.81], [8.66, 10.03, 5.67], [0.46, 4.19, 7.3], [7.02, 2.96, 4.25], [3.04, 7.01, 7.06], [7.45, 6.47, 8.39], [2.57, 3.49, 3.25], [0.78, 9.42, 5.76], [6.12, 4.33, 2.24], [4.8, 1.63, 5.61], [1.72, 6.06, 8.87], [1.26, 1.69, 2.03], [7.84, 0.84, 9.03], [1.89, 1.44, 5.19], [6.51, 1.78, 0.57], [3.26, 4.49, 7.6], [4.36, 10.17, 9.07], [5.39, 2.69, 8.45], [3.21, 6.49, 0.48], [8.72, 8.23, 10.39], [9.09, 0.42, 0.92], [9.66, 5.5, 9.77], [10.27, 6.98, 7.58], [4.7, 1.77, 2.8], [0.65, 7.24, 0.37], [5.78, 6.99, 0.64], [3.16, 1.66, 10.52], [2.27, 5.2, 5.32], [3.56, 10.13, 6.35], [4.31, 6.02, 3.03], [1.19, 9.21, 2.45], [4.41, 7.67, 9.02], [9.04, 9.04, 7.88], [8.06, 8.84, 2.46], [3.04, 8.23, 4.52], [5.31, 6.69, 5.35], [5.66, 9.46, 4.48], [6.92, 0.97, 6.57], [10.33, 1.14, 7.28], [7.99, 7.42, 5.82], [5.02, 4.16, 5.2], [6.23, 9.72, 0.22], [9.9, 2.52, 9.64], [7.24, 3.89, 6.95], [4.29, 8.64, 2.1], [5.72, 8.84, 7.1], [0.0, 3.95, 4.0], [3.81, 3.92, 1.12], [5.32, 5.76, 7.52], [1.06, 4.56, 1.52], [8.47, 2.9, 1.77], [0.5, 6.9, 5.41], [9.23, 6.19, 2.27], [7.9, 5.33, 4.29], [2.12, 1.54, 8.12], [7.25, 0.66, 3.14], [10.01, 0.57, 3.46]], "Ta": [[6.41, 2.2, 2.43], [6.39, 4.33, 8.61], [4.79, 8.51, 0.19], [4.75, 7.92, 3.74]], "Ti": [[0.35, 0.2, 1.64], [0.77, 5.39, 10.39], [1.21, 8.17, 4.17], [8.36, 2.26, 0.08], [3.96, 5.38, 6.09], [2.51, 0.15, 9.7], [2.29, 3.05, 1.11], [3.6, 5.99, 8.89], [8.59, 10.15, 3.85], [1.49, 4.87, 3.53], [8.4, 7.07, 3.47], [3.57, 8.81, 7.67], [0.56, 2.69, 8.35], [6.49, 7.2, 6.85], [6.16, 5.18, 3.92], [9.05, 7.07, 9.02], [6.36, 2.69, 5.88], [4.79, 5.45, 1.29], [9.67, 8.25, 6.17], [1.98, 7.76, 1.31], [8.66, 0.26, 7.49], [5.42, 10.44, 5.96], [1.61, 0.31, 6.57], [1.19, 5.85, 6.95], [7.98, 9.51, 0.79]], "Zn": [[3.51, 2.15, 4.27], [0.54, 2.11, 3.96], [3.48, 2.89, 8.84], [9.03, 4.35, 2.85], [5.86, 0.91, 9.4]]}}, "density": {"method": "The volume that VASP's r²SCAN+rVV10 gave after the learned potential's quench.", "known_error": "It was 4% from the measured density (root mean square) in 45 oxide glasses and dense films.", "g_per_cm3": 4.66}, "thermal_conductivity": {"method": "Calculated by the harmonic theory of Allen and Feldman, in r²SCAN+rVV10 without spin, by our plane-wave PAW DFT code. That relaxed the cell's atoms again at its volume, to 0.003 eV/Å, and found its force constants by perturbation theory, at 500 eV and Γ. They were interpolated to 4×4×4 wavevectors, with the long-ranged forces of the Born charges. A mode's diffusivity sums its couplings to the others by the heat flux, and we gave that sum's delta function a Gaussian's standard deviation of 1.2 meV, which is four spacings of the lower half of the modes. The modes have Bose–Einstein statistics, and the structure is frozen at every temperature. Anharmonicity, the long free paths of sound waves, any electrons' heat and a film's interfaces are left out.", "known_error": "It usually reads low, and it failed its check on films. For about 55 bulk oxide glasses at room temperature, it gave a median 0.8 of the measured value, and 0.65 to 1.1 for eight in ten. About a quarter of those were measured as diffusivities, which we multiplied by our own heat capacities. For 19 oxide and nitride films the median was 0.8 too, but that range was 0.5 to 1.6, and it predicted the changes between one laboratory's films no better than assuming none. In–Zn and In–Ga–Zn oxides read 0.45 to 0.75, and no oxide of Hf or Zr could be checked. Other temperatures are nearly unchecked, and the cold values can be much lower still, as Si₃N₄'s was at 100 K.", "at_300_k_w_per_m_k": 1.02, "along_x_y_and_z_at_300_k_w_per_m_k": [0.941, 1.05, 1.07], "by_temperature_w_per_m_k": {"100 K": 0.464, "150 K": 0.675, "200 K": 0.828, "250 K": 0.938, "300 K": 1.02, "400 K": 1.12, "500 K": 1.18, "600 K": 1.21}}, "dielectric_response": {"method": "Perturbation theory in r²SCAN+rVV10 by our DFT code, on a shifted 2×2×2 mesh, with the ions' part from the harmonic modes at Γ. One soft mode can dominate that part in a cell.", "known_error": "These weren't themselves checked against measurements. In 356 oxide cells both constants were a median 2% above those of a method in VASP, whose static constant erred by about 25% against measured oxides. That one was 1.6 to 1.8 times too high for five of nine films with much La or Zr, and only 0.4 to 0.6 of the four highest measured constants, those of Nb₂O₅, SrTa₂O₆, LaLuO₃ and a bismuth borate.", "electronic_dielectric_constant": 5.11, "static_dielectric_constant": 25.3, "mean_born_charges_e": {"O": -2.53, "Ta": 6.24, "Ti": 5.1, "Zn": 2.44}}, "run_times": ["r²SCAN+rVV10 relaxation, perturbation theory with a field and Allen–Feldman sums in our DFT code (99 atoms): 559 s on 16 vCPUs (AMD EPYC)."]}